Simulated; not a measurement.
{"formula": "Ba2Hf3O8", "space_group": "C2/m", "property": "point defect", "of": {"defect": "Ba vacancy"}, "method": {"name": "HSE06 supercell at one k-point, with the atoms held where r²SCAN left them after a search in PBEsol, and corrected for its size", "program": "VASP 6.6.1, with our DFT code for the band gap and the permittivities, and pydefect 0.10.1 for the correction", "known_error": "This sort of defect wasn't checked systematically, but donors' levels deeper than 0.1 eV were 0.3 eV from measured ones on average, and anion vacancies' 0.5 eV; it binds localised holes less deeply than our study in r²SCAN, by up to 2 eV in the widest gaps."}, "notes": ["Charges from +4 to −2 were calculated, in a supercell of 65 atoms whose images lie 10.2 Å apart. There, at one mean-value k-point, away from Γ, VASP relaxed 45 defect structures with PBEsol, and then, with r²SCAN, the best at each charge that the defect held. A relaxation stops, often at its first step in the second functional, once it is predicted to gain under 4 meV more in the first or 8 meV in the second, and that gain is counted. One that runs out of steps may have up to 50 meV left. The size correction (after Kumagai and Oba) uses a static permittivity of 11.3 to 19.7 by axis.", "VASP then ran HSE06 on seven of the defect's structures and on the perfect cell, with the atoms held. Those are the states that were stable in r²SCAN or might become so, and the hybrid hasn't tested any other charge. The valence-band top is the perfect cell's highest level, moved by r²SCAN's step from its k-point to the true top, and the gap of 5.7 eV is HSE06's by our DFT code. These values leave out spin–orbit coupling, which hardly changes the ground state's gap.", "At a charge of 0 or above, the vacancy's holes can bond the anions around it in many ways. So further starting structures brought those anions together, or moved one towards the empty site. The most promising new structures, if any, were also relaxed in r²SCAN, and count where it finds them clearly lower. A still lower one isn't ruled out.", "Only the nearest neighbours are listed, so longer bonds may be left out.", "The remaining notes are on the crystal's structure and ground state.", "The gap in r²SCAN is typically 20 to 30% too narrow, by our tests."], "caution": "Some of these results are doubtful; see the notes after them.", "structure": {"cell": {"a": 12.556, "b": 6.561, "c": 5.521, "beta": 110.33}, "sites": [["Ba", "4i", 0.2811, 0, 0.8343], ["Hf", "2a", 0, 0, 0], ["Hf", "4h", 0, 0.2616, 0.5], ["O", "4i", 0.0907, 0, 0.402], ["O", "4i", 0.3995, 0, 0.5268], ["O", "8j", 0.0947, 0.2153, 0.8855]], "relaxed_in": "r²SCAN", "starting_structure": "a calculated one from the Alexandria database"}, "values": {"host_band_gap_eV": 5.7, "stable_charges": null, "transition_levels": [{"charges": "+4/+3", "above_valence_band_eV": 0.37, "below_conduction_band_eV": 5.33}, {"charges": "+3/+1", "above_valence_band_eV": null, "below_conduction_band_eV": null}, {"charges": "+1/-2", "above_valence_band_eV": 1.23, "below_conduction_band_eV": 4.47}]}, "ground_state": {"method": "r²SCAN", "program": "our DFT code", "energy_above_hull_meV_per_atom": 104, "magnetic_order": "none"}, "notes_on_the_results": {"notes": ["The study in r²SCAN has these doubts. The closed shell at a charge of +2 came out unstable beside a stable open one, from whose structure it wasn't started. So a lower form or spin of it may have been missed, and its energy and levels aren't settled. With the Fermi level at the valence-band top, Hf on Ba's site and a distant vacancy of Hf together cost 0.6 eV less, so there this vacancy may turn into such a pair. By this method a hole also traps itself in the perfect crystal, by 0.82 eV, so no more than the rest of its depth binds it to the defect. The hybrid ran only on its structures, so a level beside a charge of +2 isn't settled here either.", "As the Fermi level rises through the gap, the defect's charge seems to go from +4 to +3, then +1, then −2. (+4/+3) lies 0.37 eV above the valence-band top and 5.33 eV below the conduction-band bottom. (+3/+1) isn't settled, and came out 1.17 eV above the valence-band top and 4.54 eV below the conduction-band bottom. It takes more than one electron at once, but there the charge +2 lies 0.09 eV higher, so near that a negative U isn't shown. (+1/−2) lies 1.23 eV above the valence-band top and 4.47 eV below the conduction-band bottom. It takes more than one electron at once, but there the charge 0 lies 0.07 eV higher and −1 lies 0.04 eV higher, so near that a negative U isn't shown.", "Counting from the valence-band top, the study from r²SCAN's energies, in the same gap, has (+4/+3) at 0.22 eV; (+3/−1) unsettled at 1.02 eV; (−1/−2) at 1.55 eV. That study's energy at a charge of −1 isn't plain r²SCAN's, whose self-interaction tends to spread a carrier. The trapped hole's energy is taken from its orbital, as calculated in the same structure without that carrier. Not all of that study's levels are settled.", "At a charge of −2, its 6 nearest O (at first 2.58 to 2.83 Å away) move by up to 0.3 Å outwards. At a charge of +1, with one unpaired electron and 70% of the atoms' spin on one O, one O atom nearby moves 2.3 Å, and then has 1 O at 1.37 Å. At a charge of +3, with one unpaired electron and 94% of the atoms' spin on three O, one O atom nearby moves 2.5 Å, into the empty site, and then has 2 O at 1.36 Å. At a charge of +4, one O atom nearby moves 4.0 Å, into the empty site, and then has 2 O at 1.43 to 1.54 Å, while one other O atom moves 3.6 Å, and 4 atoms have between them formed 3 O–O bonds of 1.42 to 1.54 Å.", "At a charge of +1, HSE06 leaves a force of 1.4 eV/Å, net of any in the perfect cell, on an atom, so that state might gain up to some tenths of an eV by relaxing. With self-interaction taken out, the study in r²SCAN traps a hole 1.55 eV from the valence-band top, at a charge of −1. Methods can differ by half an eV or more on such a carrier, even on one structure.", "In the study in r²SCAN, the last hole at a charge of +4 is bound hardly more deeply, if at all, than one that traps itself in the perfect crystal, which gains 0.82 eV with its self-interaction avoided. So it may belong or pass to the host, and that charge may not be stable. HSE06 often makes so wide a gap too narrow, by a few tenths of an eV or, in the widest, by over 2 eV, so levels may lie further from one edge or both than is given, and one just inside the true gap may be missed."]}, "run_times": {"this_property": ["Our DFT code, r²SCAN single point (13 atoms, 48 k-points): 9 s on 4 vCPUs (Intel Xeon Platinum 8375C).", "Our DFT code, HSE06 single point with band energies (13 atoms, 30 k-points, bands at 5 k-points): 1.7 min on 16 vCPUs (Intel Xeon).", "Our DFT code, r²SCAN single point with band energies (13 atoms, 100 k-points, bands at 4 k-points): 18 s on 4 vCPUs (Intel Xeon).", "Our DFT code, r²SCAN DFPT Γ-point phonons, permittivity and Born charges with their ground state (13 atoms, 48 k-points, further k-points of its own for the field's response): 4 s on one H100 GPU.", "pydefect, finite-size charge corrections, 59 runs: 2 to 5 s each on 4 vCPUs, summing to 2.7 min.", "Its runs, timed or not, include those on the perfect crystal, and the semilocal search for the defect's structures."]}}